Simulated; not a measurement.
{"formula": "ZnSn(BO3)2", "space_group": "R-3", "property": "band gap under pressure", "method": {"name": "r²SCAN, from cells of slightly less and more volume with the shape and atoms relaxed, at 0 K", "program": "dft", "known_error": "In our tests of r²SCAN on nine mostly stiff crystals without moments, the gap's dE/d ln V was on average 1.0 eV from the measured one and its dE/dP 7 meV per GPa, though a soft crystal's error per GPa can be many times that."}, "notes": ["The slopes leave out spin–orbit coupling, which can change them.", "The remaining notes are on the crystal's structure and ground state.", "The gap in r²SCAN is typically 20 to 30% too narrow, by our tests."], "caution": "Some of these results are doubtful; see the notes after them.", "values": {"gap_slope_with_pressure_meV_per_GPa": 47.0, "gap_slope_with_log_volume_eV": -7.67, "least_direct_gap_slope_with_log_volume_eV": null, "hydrostatic_bulk_modulus_GPa": 163}, "structure": {"cell": {"a": 4.727, "c": 14.937}, "sites": [["Zn", "3a", 0, 0, 0], ["Sn", "3b", 0, 0, 0.5], ["B", "6c", 0, 0, 0.2484], ["O", "18f", 0.0047, 0.2935, 0.2483]], "relaxed_in": "r²SCAN", "starting_structure": "a calculated one, made by putting other elements into a structure from the Materials Project or the Crystallography Open Database and relaxing it with the learned potential PET-OMat"}, "ground_state": {"method": "r²SCAN", "program": "dft", "energy_above_hull_meV_per_atom": 12, "band_gap_eV": 3.9, "band_gap_with_spin_orbit_eV": 3.9, "magnetic_order": "none"}, "notes_on_the_results": {"notes": ["With 2% less and more volume (steps of 0.02 in ln V), and the shape and atoms relaxed, the pressure changes by +3.42 and −3.10 GPa, which is a bulk modulus of 163 GPa. Each 1% of volume changes a by 0.22% and c by 0.56%.", "The r²SCAN gap changes by +153 meV when squeezed and by −154 meV when stretched, so dE/d ln V is −7.67 eV and dE/dP is 47.0 meV per GPa.", "The least direct gap changes by +118 meV when squeezed and by −175 meV when stretched. Those make no single slope. The squeezed side alone gives a dE/d ln V of −5.89 eV and the stretched side −8.73, and neither counts as a result."]}, "run_times": {"this_property": ["r²SCAN relaxation in a fixed cell, 5 runs (10 atoms, 448 k-points): from 7 s (3 steps) to 13 s (5 steps) on 16 vCPUs (AMD EPYC), summing to 48 s.", "r²SCAN single point with band energies, 3 runs (10 atoms, 100 k-points, bands at 36 k-points): 7 s each on 4 vCPUs (AMD EPYC), summing to 21 s.", "Together these used 14 vCPU-minutes."]}}